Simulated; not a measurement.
{"step": "acac* → CH3CCHC(CH3)O* + O*", "abbreviations": {"acac": "acetylacetonate, C5H7O2"}, "face": "Ni₂Al₃(10-11)", "about": "Part of a network of reactions for the thermal atomic layer deposition of Ni2Al3 on itself. The slab was cut from the crystal at rev-vdW-DF2's lattice (a = 4.023, c = 4.895 Å), and is 8.5 Å thick, with its lowest 56% of atoms held and Al outermost. In rev-vdW-DF2 it had the lowest surface energy of 27 endings of 9 low-index faces that aren't polar, each in its smallest cell, at chemical potentials midway between those of the film's equilibria with its two neighbouring solids. In rev-vdW-DF2's tests of this slab with Cl, CO and an adatom, a finer k-mesh than the energies' moved an energy of adsorption by up to 0.01 eV (0.9%), a wider cell (where the site was the same) by 0.01 eV (0.9%), and more held layers by 0.04 eV (2.9%), where the percentages are of those energies' mean size.", "method": "Plane-wave PAW DFT in our DFT code. rev-vdW-DF2 made the structures and vibrations, from starts that learned potentials proposed, and r²SCAN+rVV10, optB88-vdW and RPBE are single points on those structures. optB88-vdW is close kin to rev-vdW-DF2, so their agreement shows little, and RPBE has no dispersion, so it binds large fragments too weakly. A star marks what is adsorbed. Each fragment is alone in its cell on a clean face, where a film that grows is crowded and rough. Energies are electronic, with no zero-point energy unless they say so. The slab is Al60Ni30, with its lowest 50 atoms held, in a cell of 1.21 nm² by 25 Å, with a dipole correction. Its k-mesh is 2×2 shifted for structures and 3×3 for energies, which are extrapolated from a Gaussian smearing of 0.2 eV. Each energy had a search for lower electronic states. rev-vdW-DF2's also tested for a magnet, and the other methods have spin only where it found one. Wavenumbers are with the slab held still, so by the reduced mass the stretch of a bond to one of its atoms is too low, by up to about half where that atom is much the lighter. Reactants and products are each at their lowest found, and apart, from runs that aren't among those timed here. Atoms count as bonded within 1.22 times the sum of their covalent radii plus 0.1 Å, and hollows of different stacking aren't told apart.", "search": "The learned potential PET-MAD began 18 scans and 40 guesses with the bonds half made, and refined the lowest, which it also tried at 24 other places. Another learned potential climbed from 32 copies of the lowest tops. DFT tried 3 of the lowest paths, and a lower one may exist. Moves between sites and conformers are taken to be faster than the step. One calculator jumped between all these structures, which is the likely cause of any warning on its trajectory's energy.", "known_errors": ["Against 15 barriers of small molecules on Ru, Rh, Ir and NiAl, derived from measurements (three are those of functionals that match molecular beams, one of them RPBE), the mean absolute error was 0.41 eV (46% of the mean size) in rev-vdW-DF2, 0.50 (55%) in r²SCAN+rVV10, 0.35 (39%) in optB88-vdW and 0.16 (18%) in RPBE. On average rev-vdW-DF2 put the 7 from the gas 0.56 eV (77%) too low, the 5 splittings on the surface 0.29 eV (31%) too low and the 3 recombinations 0.28 eV (22%) too high. In rev-vdW-DF2, 29 differences between them of over 0.2 eV (0.87 on average) were 58% off, and 86% had the right sign. So rev-vdW-DF2 missed our pass mark (0.2 eV and 25%, with differences under 50% off and 85% right in sign). RPBE met it. Trends between faces are barely tested. No measured case had a halogen, a precursor or a large ligand, or was on Mo or a silicide.", "A random 162 steps were searched again on PET-MAD alone, about three times as hard and from another seed. In rev-vdW-DF2 its top was over 0.1 eV lower (about 14% of a typical barrier) in 24, and that much higher in 11. Only 10 of the lower ones were converged saddles that lead to the products, and those were at most 0.5 eV lower.", "As a test of the program alone, VASP made r²SCAN+rVV10 single points on the same structures for 1099 steps of smaller fragments without spin. Its barriers differed from our DFT code's by a mean 0.004 eV (0.6% of their mean size), and by at most 0.03."], "outcome": "The top is a saddle that was converged on DFT's forces, with a negative curvature along its mode. DFT relaxations from its two sides gave the structures before and after it. Those could stop at 0.05 eV/Å, so either may be a shelf and no true minimum.", "top_above_the_reactants_eV": {"rev-vdW-DF2": 0.26, "r²SCAN+rVV10": 0.32, "optB88-vdW": 0.17, "RPBE": 0.35, "range": "0.18 eV, 65% of their mean size (0.15 eV without RPBE)"}, "reaction_energy_eV": {"rev-vdW-DF2": -1.21, "r²SCAN+rVV10": -1.29, "optB88-vdW": -1.25, "RPBE": -1.31, "range": "0.10 eV, 8% of their mean size (0.08 eV without RPBE)", "signs": "agree"}, "rates": {"about": "By transition-state theory, at kT/h over the highest in free energy of the top and the two sides, with no tunnelling, diffusion or count of equivalent paths. Where two fragments meet, a constant is per site, and is to be multiplied by both coverages. The adsorbate's atoms vibrate harmonically on a rigid slab, with imaginary modes and those under 50 cm⁻¹ raised to that, which understates the entropy of what is loosely bound.", "°C": [200, 300, 400], "forward": {"rev-vdW-DF2_zero_point_change_to_the_top_eV": -0.08, "rev-vdW-DF2_prefactor_over_the_top_at_300_°C_per_s": "1.8e+12", "log10_rate_constant_per_s": {"rev-vdW-DF2": [10.3, 10.7, 11.0], "r²SCAN+rVV10": [9.7, 10.1, 10.5], "optB88-vdW": [11.3, 11.5, 11.6], "RPBE": [9.3, 9.9, 10.3], "range": [2.0, 1.6, 1.3], "range_without_RPBE": [1.6, 1.4, 1.1]}}, "backward": {"rev-vdW-DF2_zero_point_change_to_the_top_eV": -0.03, "rev-vdW-DF2_prefactor_over_the_top_at_300_°C_per_s": "1.1e+12", "log10_rate_constant_per_s": {"rev-vdW-DF2": [-3.3, -0.7, 1.2], "r²SCAN+rVV10": [-4.8, -1.8, 0.2], "optB88-vdW": [-2.8, -0.2, 1.6], "RPBE": [-5.4, -2.4, -0.2], "range": [2.6, 2.2, 1.8], "range_without_RPBE": [2.0, 1.6, 1.4]}}}, "in_rev-vdW-DF2": {"apart": {"acac*": "O to 1 Al; C to 1 Al (×2); O to 2 Al", "CH3CCHC(CH3)O*": "C to 2 Al; C to 1 Al; O to 1 Al", "O*": "O to 3 Al"}, "along_the_path": {"before": {"eV_against_the_top_on_the_structures_mesh": -0.23, "parting_C9–O14_Å": 1.55, "bonded": "C to 1 Al (×3); O to 2 Al (×2)"}, "top": {"eV_against_the_top_on_the_structures_mesh": 0.0, "parting_C9–O14_Å": 1.98, "bonded": "C to 1 Al (×3); O to 2 Al (×2)"}, "after": {"eV_against_the_top_on_the_structures_mesh": -0.99, "parting_C9–O14_Å": 2.74, "bonded": "C to 1 Al (×2); O to 2 Al; O to 3 Al"}}, "at_the_top": {"bonds_to_the_slab_Å": {"C5–Al(s)": [2.11], "O6–Al(s)": [1.84, 2.01], "C7–Al(s)": [2.12], "C9–Al(s)": [2.02], "O14–Al(s)": [1.78, 1.81]}, "own_bonds_Å": {"C1–C5": 1.52, "C5–O6": 1.48, "C5–C7": 1.57, "C7–C9": 1.44, "C9–C10": 1.49}, "bader_charge_e": -3.95, "bader_charges_e": {"C1": 0.03, "C5": -0.14, "O6": -1.39, "C7": -0.51, "C9": -0.43, "C10": 0.05, "O14": -1.55}, "work_function_eV": {"clean": 3.87, "with_it": 3.77}, "largest_move_of_a_slab_atom_Å": 0.68, "wavenumbers_cm-1": "161i 141 146 166 174 201 258 263 275 295 343 404 458 473 526 552 565 675 731 814 900 939 980 1005 1049 1077 1109 1189 1267 1339 1343 1409 1418 1423 1431 2897 2904 2917 2955 2965 2988 2993", "structure_Å": "C1 0.00 0.00 3.17; H2 1.02 0.28 3.48; H3 -0.71 0.31 3.96; H4 -0.04 -1.10 3.08; C5 -0.34 0.65 1.84; O6 -1.71 0.24 1.46; C7 -0.37 2.21 1.97; H8 0.29 2.56 2.78; C9 -1.70 2.77 1.94; C10 -2.29 3.40 3.15; H11 -1.58 4.08 3.66; H12 -3.23 3.95 2.96; H13 -2.52 2.58 3.85; O14 -1.68 4.47 0.92; Al(s) 0.81 0.08 0.16; Al(s) -1.94 -0.89 0.03; Al(s) -2.52 1.74 0.40; Al(s) 0.22 2.72 0.01; Al(s) -3.19 4.79 -0.04; Al(s) -0.54 5.48 -0.01"}}, "run_times": ["a search for a fragment's poses with the learned potential PET-MAD (104 atoms): 944 s on 16 vCPUs (AMD EPYC).", "a search for a step's saddles with the learned potential PET-MAD (104 atoms): 818 s on 16 vCPUs (AMD EPYC).", "rev-vdW-DF2 search for a saddle and its ends in our DFT code, with the learned potential PET-MAD choosing the steps (104 atoms): 820 s on 16 vCPUs (AMD EPYC).", "rev-vdW-DF2 relaxation of a slab in our DFT code (90 atoms): 31 s on 16 vCPUs (AMD EPYC).", "rev-vdW-DF2 single point on a slab in our DFT code, with a search for lower electronic states, 3 runs (90 to 104 atoms): 43 to 650 s each on 16 vCPUs (Intel Xeon).", "r²SCAN+rVV10 single point on a slab in our DFT code, with a search for lower electronic states, 2 runs (90 to 104 atoms): 135 to 264 s each on 16 vCPUs (AMD EPYC, Intel Xeon).", "optB88-vdW single point on a slab in our DFT code, with a search for lower electronic states, 2 runs (90 to 104 atoms): 32 to 39 s each on 16 vCPUs (AMD EPYC).", "RPBE single point on a slab in our DFT code, with a search for lower electronic states, 2 runs (90 to 104 atoms): 42 to 69 s each on 16 vCPUs (AMD EPYC, Intel Xeon).", "searches for saddles and their ends with a learned potential, and not DFT (104 atoms): 21 s on one shared H100.", "rev-vdW-DF2 force constants of an adsorbate by finite differences in our DFT code, 3 runs (104 atoms): 416 to 836 s each on 16 vCPUs (AMD EPYC, Intel Xeon)."]}